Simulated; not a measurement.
{"formula": "Cs3WCl7", "space_group": "P4/mbm", "property": "magnetic ground state among collinear orders", "method": {"name": "r²SCAN+U+rVV10 (U = 3 eV on W)", "program": "dft", "known_error": "On oxides and halides with a U in our tests, it told rightly whether a magnet has a net moment or is an antiferromagnet in 158 of 184, missed measured ordered moments by 0.3 μB on average, and gave an order to 10 of 11 that really have none. Its competing phases and elements may have used any of our builds. Put on one zero, their energies agreed within 0.13 meV per atom in nine of ten, but about one magnetic run in fifty ended in another state."}, "notes": ["The moments are spins alone, and a site's is that within a sphere whose radius is about 0.4 of its atom's shortest bond. That holds only a third to three quarters of a 4d or 5d ion's spin.", "A label such as Cl2 counts that element's sites, in the structure's order.", "The values with spin–orbit coupling rest on a further run, with no atom moved and the spins started along c. All the others leave it out.", "The magnetic orders were compared without spin–orbit coupling, which is strong on W, and can change which is lowest."], "caution": "Some of these results are doubtful; see the notes after them.", "structure": {"cell": {"a": 9.992, "c": 7.123}, "sites": [["Cs", "2a", 0, 0, 0], ["Cs", "4h", 0.1793, 0.6793, 0.5], ["W", "2d", 0, 0.5, 0], ["Cl", "2b", 0, 0, 0.5], ["Cl", "4g", 0.1716, 0.6716, 0], ["Cl", "8k", 0.3819, 0.8819, 0.2375]], "relaxed_in": "r²SCAN+U+rVV10 (U = 3 eV on W)", "starting_structure": "a calculated one from the Alexandria database"}, "values": {"magnetic_order": "antiferromagnetic", "kind_of_order_is_decided_in_this_method": false, "net_moment_μB_per_formula_unit": 0.0, "site_moments_μB": {"W": [1.25, -1.25], "Cl2": [0.03, -0.03]}, "with_spin_orbit": {"sizes_of_spin_moments_μB": {"W": 1.23}}, "without_it_on_the_same_k_points": {"sizes_of_spin_moments_μB": {"W": 1.25}}, "list_of_orders": [{"order": "spins opposed in all of the W–W pairs at 7.07 Å and all at 7.12 Å", "energy_meV_per_magnetic_atom": -0.6}, {"order": "spins opposed in half of the W–W pairs at 7.07 Å and all at 7.12 Å", "energy_meV_per_magnetic_atom": -0.5}, {"order": "the ground state's order (spins opposed in all of the W–W pairs at 7.07 Å and none at 7.12 Å)", "energy_meV_per_magnetic_atom": -0.5}, {"order": "spins opposed in half of the W–W pairs at 7.07 Å and none at 7.12 Å", "energy_meV_per_magnetic_atom": -0.3}, {"order": "parallel spins", "energy_meV_per_magnetic_atom": 0}]}, "ground_state": {"method": "r²SCAN+U+rVV10", "program": "dft", "energy_above_hull_meV_per_atom": 37}, "notes_on_the_results": {"notes": ["By their coarse meshes of k-points, the list's energies can be several meV off.", "The magnetic order is undecided, since the lowest states are too close to rank with confidence. One of them has a net moment of 2.0 μB per formula unit, and the values are for another. Spins are opposed in all of the W–W pairs at 7.07 Å and in none at 7.12 Å. The spins form alternating (100) layers, 5.0 Å apart. With its spins parallel, the net moment is 2.00 μB per formula unit, which counts the spin outside the spheres too. The spins lie 7.1 Å or more apart and hardly couple, so they would be paramagnetic at all but the lowest temperatures.", "This is the lowest state found from seven collinear starts. The list's distances and energies, per W, are from rougher runs with fewer k-points, on the structure relaxed from parallel spins. With the full k-points, and relaxed only where that promised a gain, this state lies 0.4 meV per W below parallel spins. Relaxing this order promised next to no gain, so its structure is the one to which the parallel start relaxed. The order that is lowest in the list has no final run to set against this one, so the pattern of the opposed spins is in doubt. In the rougher runs, an opposed order at −0.5 meV per W has a gap in r²SCAN+U+rVV10 that is 0.18 eV wider than parallel spins'. The list leaves out further states, from −0.2 up.", "The electrons with a U may settle in several states, and this is the lowest that a search found in this cell.", "The gap in r²SCAN+U+rVV10 may be too narrow, but a U on Mo or W can also open a gap in a crystal that is really a metal."]}}